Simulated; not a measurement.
{"formula": "Sr2CrNpS6", "space_group": "P2_1/c", "property": "electric field gradients and quadrupole couplings", "method": {"name": "r²SCAN", "program": "dft", "known_error": "In our tests on 74 crystals, none a known magnet or with a U, 83 quadrupole couplings lay typically 10% from the measured ones, but small ones can be far off, and in four salts with nearly degenerate d orbitals Fe's Mössbauer splittings were mostly 1.6 to 3 times too large."}, "notes": ["The gradients are for atoms at rest. Vzz is the tensor's principal value of largest size. A coupling is the size of eQVzz/h, for the isotope's tabulated quadrupole moment Q (Stone, IAEA, INDC(NDS)-0833, 2021). A site's number counts its element's sites in the structure's order.", "Spin–orbit coupling is left out, which can move the gradients at and beside Np. In our tests it moved some heavy elements' by next to nothing, and Bi's in Bi₂Se₃ by over half.", "The gradients are those of the magnetic state, whose order, uneven filling of the orbitals or slight distortion can give a site a gradient or an asymmetry that the structure's symmetry forbids. Where it makes a site's atoms differ, the largest is given. An NQR line leaves out the hyperfine field of that order, which would split it.", "The remaining notes are on the crystal's structure and ground state.", "A partly filled 5f shell has several states in r²SCAN, and a calculation can end in one that is up to 0.1 eV per atom above the lowest, with another gap and another ranking of the magnetic orders.", "The ground state's moments on neptunium are the spins alone, without the orbital moments that spin–orbit coupling brings. The real moments on neptunium, and their order, may be quite different, or they may vanish.", "r²SCAN puts the filled 5f levels of neptunium too high and the empty ones too low, so the real gap may be much wider than r²SCAN's.", "r²SCAN can choose the wrong magnetic order, or give one to a crystal that really has none."], "structure": {"cell": {"a": 6.726, "b": 7.047, "c": 11.696, "beta": 124.19}, "sites": [["Sr", "4e", 0.2239, 0.0733, 0.7465], ["Cr", "2a", 0, 0, 0], ["Np", "2d", 0.5, 0, 0.5], ["S", "4e", 0.1434, 0.2092, 0.4557], ["S", "4e", 0.2471, 0.6926, 0.4543], ["S", "4e", 0.3291, 0.0126, 0.2401]], "relaxed_in": "r²SCAN", "starting_structure": "a calculated one from the Alexandria database"}, "values": {"sites": {"Sr": {"Vzz_1e21_V_per_m2": -2.36, "asymmetry": 0.3, "isotope": "87Sr", "quadrupole_coupling_size_MHz": 17.4, "highest_NQR_line_MHz": 2.88}, "Cr": {"Vzz_1e21_V_per_m2": 0.85, "asymmetry": 0.25, "isotope": "53Cr", "quadrupole_coupling_size_MHz": 3.09, "highest_NQR_line_MHz": 1.56}, "Np": {"Vzz_1e21_V_per_m2": null}, "S1": {"Vzz_1e21_V_per_m2": 4.06, "asymmetry": 0.29, "Vzz_axis": "towards a neighbouring Cr", "isotope": "33S", "quadrupole_coupling_size_MHz": 6.82, "highest_NQR_line_MHz": 3.46}, "S2": {"Vzz_1e21_V_per_m2": 4.12, "asymmetry": 0.42, "Vzz_axis": "towards a neighbouring Cr", "isotope": "33S", "quadrupole_coupling_size_MHz": 6.91, "highest_NQR_line_MHz": 3.55}, "S3": {"Vzz_1e21_V_per_m2": 4.06, "asymmetry": 0.34, "Vzz_axis": "towards a neighbouring Cr", "isotope": "33S", "quadrupole_coupling_size_MHz": 6.82, "highest_NQR_line_MHz": 3.48}}}, "ground_state": {"method": "r²SCAN", "program": "dft", "energy_above_hull_meV_per_atom": 73, "magnetic_order": "ferromagnetic"}, "notes_on_the_results": {"notes": ["In 10²¹ V/m², Vzz comes out as −4.66 (asymmetry 0.76) at Np. That isn't given as a value, since the f shell may be partly filled, and this calculation can't be relied on for which of its orbitals are filled.", "By Löwdin's projections, S1's p orbital along the axis of Vzz holds 1.46 electrons, and the two across it 1.58 each on average; S2's p orbital along the axis of Vzz holds 1.46 electrons, and the two across it 1.59 each on average; S3's p orbital along the axis of Vzz holds 1.45 electrons, and the two across it 1.58 each on average. These counts move charge from anions to cations, so they compare only between sites with like neighbours, and to about 0.03 electron. In our tests an imbalance of under 0.2 electron followed the gradient poorly."]}, "run_times": {"this_property": ["r²SCAN single point with electric field gradients (20 atoms, 100 k-points, spin-polarised): 90 s on 16 vCPUs (Intel Xeon).", "r²SCAN single point (20 atoms, 100 k-points, spin-polarised): 34 s on 16 vCPUs (AMD EPYC).", "Together these used 33 vCPU-minutes."]}}